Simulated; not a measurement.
{"formula": "PbF2", "space_group": "Fm-3m", "property": "the elastic constants, and the bulk, shear and Young's moduli", "method": {"name": "small strains, starting from the crystal as relaxed in vdW-DF3-opt2", "program": "VASP 6.6.1", "run_in": "vdW-DF3-opt2", "as_run": ["VASP strained the relaxed crystal, in vdW-DF3-opt2."], "in_general": "The cell is strained slightly along each independent direction, its atoms are relaxed, and the elastic constants are read from the stresses, in the ground state's own method and magnetic order. The moduli are Hill's means for a dense polycrystal at 0 K. They say how a perfect crystal gives at first, and nothing of when it yields or breaks. Our DFT code, VASP or ABINIT gives the forces and stresses, and our own scripts fit the constants to them. Outside our DFT code they also relax the atoms, and they correct VASP's stress for its cutoff."}, "notes": ["VASP strained the relaxed crystal, in vdW-DF3-opt2."], "structure": {"cell": {"a": 5.937}, "sites": [["Pb", "4a", 0, 0, 0], ["F", "8c", 0.25, 0.25, 0.25]], "relaxed_in": "vdW-DF3-opt2", "starting_structure": "a measured one from the Crystallography Open Database"}, "values": {"bulk_modulus_in_GPa": 73, "shear_modulus_in_GPa": 23, "Young's_modulus_in_GPa": 63}, "notes_on_the_results": {"notes": ["Elastic constants in GPa (atoms relaxed under strains of about 1%): C₁₁ = 108, C₁₂ = 56.0, C₄₄ = 21.4.", "A polycrystal, by Hill's mean: bulk modulus 73.2 GPa, shear modulus 23.1 GPa, Young's modulus 62.6 GPa, Poisson's ratio 0.36."]}, "run_times": {"this_calculation": ["The learned potential PET-OMat, finite-difference Hessian to precondition DFT's relaxation, 2 runs (3 atoms): 9 s each on 4 vCPUs (AMD EPYC).", "VASP, vdW-DF3-opt2 relaxation in a fixed cell for the elastic constants, 2 runs (3 atoms, 7×7×7 k-mesh, 2 steps): 41 to 46 s each on 16 vCPUs.", "Together these used 24 vCPU-minutes."]}}